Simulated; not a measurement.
{"formula": "CdBeSe2", "space_group": "Pna2_1", "property": "point defect", "of": {"defect": "N on Se's site", "site": ["Se", "4a", 0.0534, 0.5982, 0.6575]}, "method": {"name": "HSE06 supercell at one k-point, with the atoms held where r²SCAN left them after a search in PBEsol, and corrected for its size", "program": "VASP 6.6.1, with our DFT code for the band gap and the permittivities, and pydefect 0.10.1 for the correction"}, "notes": ["Charges from +1 to −1 were calculated, in a supercell of 64 atoms whose images lie 12.4 Å apart. There, at one mean-value k-point, away from Γ, VASP relaxed eleven defect structures with PBEsol, and then, with r²SCAN, the best at each charge that the defect held. A relaxation stops, often at its first step in the second functional, once it is predicted to gain under 4 meV more in the first or 8 meV in the second, and that gain is counted. One that runs out of steps may have up to 50 meV left. The size correction (after Kumagai and Oba) uses a static permittivity of 9.0 to 9.7 by axis. Of two sites it is on the one that is lowest at a charge of −1, by 0.04 eV in PBEsol. Its other charges were started only there, and on another site its levels may differ.", "Only the nearest neighbours are listed, so longer bonds may be left out.", "The remaining notes are on the crystal's structure and ground state.", "The gap in r²SCAN is typically 20 to 30% too narrow, by our tests."], "caution": "Some of these results are doubtful; see the notes after them.", "structure": {"cell": {"a": 6.785, "b": 8.032, "c": 6.525}, "sites": [["Cd", "4a", 0.0887, 0.1227, 0], ["Be", "4a", 0.0719, 0.6258, 0.0014], ["Se", "4a", 0.0534, 0.5982, 0.6575], ["Se", "4a", 0.109, 0.1518, 0.5961]], "relaxed_in": "r²SCAN", "starting_structure": "a calculated one from the Alexandria database"}, "values": {"host_band_gap_eV": 2.81, "stable_charges": [1, -1], "transition_levels": [{"charges": "+1/-1", "above_valence_band_eV": 0.35, "below_conduction_band_eV": 2.47}]}, "ground_state": {"method": "r²SCAN", "program": "our DFT code", "energy_above_hull_meV_per_atom": 26, "magnetic_order": "none"}, "notes_on_the_results": {"notes": ["VASP then ran HSE06 on two of the defect's structures and on the perfect cell, with the atoms held. Those are the states that were stable in r²SCAN or might become so, and the hybrid hasn't tested any other charge. The valence-band top is the perfect cell's highest level, moved by r²SCAN's step from its k-point to the true top, and the gap of 2.8 eV is HSE06's by our DFT code.", "As the Fermi level rises through the gap, the defect's charge goes from +1 to −1. (+1/−1) lies 0.35 eV above the valence-band top and 2.47 eV below the conduction-band bottom. It takes more than one electron at once (negative U), and there the charge 0 lies 0.25 eV higher by a hydrogen-like estimate.", "Counting from the valence-band top, the study from r²SCAN's energies, in the same gap, has (+1/−1) at 0.20 eV.", "At a charge of −1, it has 2 Be at 1.63 Å and 2 Cd at 2.25 Å, where Se had 2 Be at 2.25 Å and 2 Cd at 2.65 Å. At a charge of +1, it has 2 Be at 1.66 Å, 1 Se at 2.00 Å and 1 Cd at 2.33 Å, where Se had 2 Be at 2.25 Å and 2 Cd at 2.65 Å (of which 1 Cd is now 4.31 Å away), and lies 1.1 Å off the site, and one Be atom has moved 1.0 Å off its site.", "HSE06 often makes so wide a gap too narrow, by a few tenths of an eV or, in the widest, by over 2 eV, so levels may lie further from one edge or both than is given, and one just inside the true gap may be missed."], "on_the_method": {"known_error": "Only two deep acceptors' levels were checked, which were 0.06 and 0.13 eV deeper than measured."}}, "run_times": {"this_property": ["Our DFT code, r²SCAN single point (16 atoms, 36 k-points): 16 s on 4 vCPUs (AMD EPYC).", "Our DFT code, HSE06 single point (16 atoms, 36 k-points): 1.8 min on 16 vCPUs (AMD EPYC).", "Our DFT code, r²SCAN single point with band energies (16 atoms, 54 k-points, bands at 4 k-points): 22 s on 4 vCPUs (AMD EPYC).", "Our DFT code, r²SCAN DFPT Γ-point phonons, permittivity and Born charges with their ground state (16 atoms, 48 k-points, further k-points of its own for the field's response): 2.9 min on 16 vCPUs (AMD EPYC).", "pydefect, finite-size charge corrections, 12 runs: 1 to 2 s each on 4 vCPUs (AMD EPYC), summing to 23 s.", "Its runs, timed or not, include those on the perfect crystal, and the semilocal search for the defect's structures."]}}